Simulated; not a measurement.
{"formula": "Be2CoCl6", "space_group": "C2/c", "property": "magnetic ground state among collinear orders", "method": {"name": "r²SCAN+U (U = 2.3 eV on Co)", "program": "dft", "known_error": "On oxides and halides with a U in our tests, it told rightly whether a magnet has a net moment or is an antiferromagnet in 158 of 184, missed measured ordered moments by 0.3 μB on average, and gave an order to 10 of 11 that really have none. Its competing phases and elements may have used any of our builds. Put on one zero, their energies agreed within 0.13 meV per atom in nine of ten, but about one magnetic run in fifty ended in another state."}, "notes": ["The moments are spins alone, and a site's is that within a sphere whose radius is about 0.4 of its atom's shortest bond.", "A label such as Cl1 counts that element's sites, in the structure's order.", "In our tests on five chlorides and bromides, the gap in r²SCAN with a U was up to 1.5 eV too narrow."], "caution": "Some of these results are doubtful; see the notes after them.", "values": {"magnetic_order": "antiferromagnetic", "kind_of_order_is_decided_in_this_method": true, "net_moment_μB_per_formula_unit": 0.0, "site_moments_μB": {"Co": [2.61, -2.61], "Cl1": [0.03, -0.03], "Cl2": [0.03, -0.03]}, "list_of_orders": [{"order": "spins opposed in all of the Co–Co pairs at 5.74 Å, none at 5.79 Å and none at 6.09 Å", "energy_meV_per_magnetic_atom": -1.2}, {"order": "the ground state's order (spins opposed in all of the Co–Co pairs at 5.74 Å, none at 5.79 Å and all at 6.09 Å)", "energy_meV_per_magnetic_atom": -1.1}, {"order": "spins opposed in all of the Co–Co pairs at 5.74 Å, all at 5.79 Å and half at 6.09 Å", "energy_meV_per_magnetic_atom": -1.1}, {"order": "spins opposed in half of the Co–Co pairs at 5.74 Å, all at 5.79 Å and half at 6.09 Å", "energy_meV_per_magnetic_atom": -0.6}, {"order": "parallel spins", "energy_meV_per_magnetic_atom": 0}]}, "structure": {"cell": {"a": 12.386, "b": 12.6, "c": 5.792, "beta": 114.19}, "sites": [["Be", "8f", 0.2207, 0.0774, 0.3277], ["Co", "4e", 0, 0.2875, 0.25], ["Cl", "8f", 0.1071, 0.3926, 0.5915], ["Cl", "8f", 0.1196, 0.1958, 0.1069], ["Cl", "8f", 0.1806, 0.0639, 0.6335]], "relaxed_in": "r²SCAN+U (U = 2.3 eV on Co)", "starting_structure": "a calculated one from the Alexandria database"}, "ground_state": {"method": "r²SCAN+U", "program": "dft", "energy_above_hull_meV_per_atom": 32}, "notes_on_the_results": {"notes": ["By their coarse meshes of k-points, the list's energies can be several meV off.", "Spins are opposed in all of the Co–Co pairs at 5.74 Å and in none at 5.79 Å. The spins form alternating (110) layers, 3.6 to 4.8 Å apart.", "This is the lowest state found from ten collinear starts. The list's distances and energies, per Co, are from rougher runs with fewer k-points, on the structure relaxed from parallel spins. With the full k-points, and relaxed only where that promised a gain, this state lies 1.1 meV per Co below parallel spins. Relaxing this order promised next to no gain, so its structure is the one to which the parallel start relaxed. The list leaves out further states, from −0.6 up.", "The electrons with a U may settle in several states, and this is the lowest that a search found in this cell."]}}